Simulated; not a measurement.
{"formula": "Cs4PbO3", "space_group": "P2_1", "property": "Bader charges", "method": {"name": "r²SCAN+rVV10, with Bader's analysis of the density", "program": "our DFT code", "known_error": "In our tests on over 100 crystals, our DFT code's and VASP's mean charges of an element differed by 0.01 e in the median, and by about 0.3 e at most, in perchlorates, where our DFT code's match a calculation with all the electrons."}, "notes": ["A Bader charge is not an oxidation state: in a salt it's usually smaller, and in an alloy it also counts how the atoms share the space.", "Our own script averages the atoms' charges, and gives any maximum of the density on a bond between two like atoms of a non-metal or metalloid to those atoms.", "The values leave out spin–orbit coupling.", "The remaining notes are on the crystal's structure and ground state.", "A real form can lie above another if it is made at high pressure or temperature. DFT can also misrank two forms, as r²SCAN puts rutile above anatase, and hcp Co above bcc.", "The gap in r²SCAN+rVV10 is typically 20 to 30% too narrow, by our tests."], "caution": "The crystal's structure or ground state is in some doubt; see the notes after the results.", "structure": {"cell": {"a": 11.53, "b": 7.187, "c": 11.812, "beta": 111.19}, "sites": [["Cs", "2a", 0.0377, -0.0214, 0.4272], ["Cs", "2a", 0.0085, 0.2105, 0.9087], ["Cs", "2a", 0.1613, 0.5, 0.396], ["Cs", "2a", 0.1887, 0.822, 0.8232], ["Cs", "2a", 0.3292, 0.5731, 0.1504], ["Cs", "2a", 0.364, 0.8721, 0.6179], ["Cs", "2a", 0.4543, 0.0783, 0.0822], ["Cs", "2a", 0.4725, 0.3713, 0.5994], ["Pb", "2a", 0.2124, 0.0764, 0.226], ["Pb", "2a", 0.2532, 0.3162, 0.7843], ["O", "2a", 0.1025, 0.1334, 0.67], ["O", "2a", 0.2081, 0.9503, 0.0564], ["O", "2a", 0.2501, 0.5318, 0.6543], ["O", "2a", 0.2483, 0.8206, 0.3301], ["O", "2a", 0.3932, 0.2072, 0.2946], ["O", "2a", 0.4212, 0.1654, 0.8018]], "relaxed_in": "r²SCAN+rVV10", "starting_structure": "a measured one from the Crystallography Open Database"}, "values": {"mean_charges_e": {"Cs": 0.77, "Pb": 0.92, "O": -1.33}, "mean_basin_volumes_Å3": {"Cs": 35.5, "Pb": 30.5, "O": 18.5}}, "ground_state": {"method": "r²SCAN+rVV10", "program": "our DFT code", "energy_above_hull_meV_per_atom": 26, "magnetic_order": "none"}, "notes_on_the_results": {"notes": ["The remaining notes are on the crystal's structure and ground state.", "The crystal's relaxation moved far from the starting structure.", "The crystal lies 26 meV per atom above another structure of this formula, one built by analogy with a form of Cs₄SnO₃, in space group P-1."]}, "run_times": {"this_property": ["Our DFT code, r²SCAN+rVV10 single point with Bader charges (32 atoms, 48 k-points): 57 s on 16 vCPUs (AMD EPYC)."]}}